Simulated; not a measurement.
{"formula": "YRhGa5", "space_group": "P4/mmm", "property": "orbital make-up of the electronic states", "method": {"name": "r²SCAN, with Löwdin's projections of the states", "program": "our DFT code", "known_error": "In our tests on 61 crystals, our DFT code and VASP agreed within 0.05 eV on a centre and 1 point on a share nine times in ten, but another choice of orbitals often changes a share by 10 to 60% of itself, and typically moves a centre by 0.1 eV, or by 0.3 for an early metal's d and 0.7 for a metal's p."}, "notes": ["Our DFT code projects the states on free atoms' orbitals, made orthogonal by Löwdin's method, and our own script averages over energy, so counts and shares are approximate.", "A shell's centre is the mean energy of the middle 80% of its filled states, over all its element's atoms, and its marks are the means around their 10% and 90% points. Its count includes its share of the bonds, so a formally empty shell has one too.", "Energies are from the Fermi level, and states are counted down to −12 eV, or −17 for Y 4d, Ga 4s and Ga 4p. A shell may have gaps between its marks, so its centre is a mean and needn't be a level. Weight in a distant band can pull a mark far out, and the centre too.", "Densities of states are of both spins, and are converged to about 5%, except beside narrow peaks and in dips. Those at the Fermi level are averaged over about 0.1 eV, so beside a steep edge they take in its tail.", "The rest of the states lies in shells that aren't named, such as most elements' outer s, or in no orbital, as between the atoms. Most metals' empty p shells aren't projected on, so their neighbours' counts and shares take in part of that weight.", "The d shell of Y is wide enough to take in part of the neighbours' states, so its weight in the filled states and at the Fermi level can be too high."], "structure": {"cell": {"a": 4.292, "c": 6.822}, "sites": [["Y", "1a", 0, 0, 0], ["Rh", "1b", 0, 0, 0.5], ["Ga", "1c", 0.5, 0.5, 0], ["Ga", "4i", 0, 0.5, 0.3044]], "relaxed_in": "r²SCAN", "starting_structure": "a calculated one from the Open Quantum Materials Database"}, "values": {"filled_shells": {"Y 4d": {"electrons_per_atom": 2.5, "centre_eV": -2.96, "lower_mark_eV": -7.1, "upper_mark_eV": -0.7}, "Rh 4d": {"electrons_per_atom": 8.4, "centre_eV": -3.24, "lower_mark_eV": -5.3, "upper_mark_eV": -1.5}, "Ga 4s": {"electrons_per_atom": 1.1, "centre_eV": -6.67, "lower_mark_eV": -9.5, "upper_mark_eV": -2.8}, "Ga 4p": {"electrons_per_atom": 1.9, "centre_eV": -3.64, "lower_mark_eV": -8.1, "upper_mark_eV": -0.9}}, "states_at_the_fermi_level_per_eV_per_atom": 0.26, "mean_states_per_eV_per_atom_in_ranges_from_the_fermi_level": {"−1.5 to 0 eV": 0.34, "−0.3 to 0 eV": 0.27, "0 to 0.3 eV": 0.25, "0 to 1.5 eV": 0.35}, "shares_at_the_fermi_level_percent": {"Ga 4p": 54, "Y 4d": 17, "Rh 4d": 15, "Ga 4s": 11, "the rest": 3}, "states_at_the_fermi_level_per_eV_per_atom_of_its_element": {"Y 4d": 0.3, "Rh 4d": 0.27, "Ga 4s": 0.041, "Ga 4p": 0.19}}, "ground_state": {"method": "r²SCAN", "program": "our DFT code", "energy_above_hull_meV_per_atom": 14, "magnetic_order": "none"}, "notes_on_the_results": {"notes": ["Within 1.5 eV of the Fermi level the density of states, per eV and atom and averaged over about 0.1 eV, is highest (0.54) at the lower end of that range. Within 1.5 eV of the Fermi level it is lowest (0.25) at +0.05 eV."]}, "run_times": {"this_property": ["Our DFT code, r²SCAN single point with density of states (7 atoms, 320 k-points, 2,250-point k-mesh for the density of states): 34 s on 4 vCPUs (AMD EPYC)."]}}